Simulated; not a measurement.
{"formula": "W3O8", "space_group": "P2/c", "property": "relaxed structure and formation energy", "method": {"name": "r²SCAN+U (U = 3 eV on W)", "program": "dft", "known_error": "On oxides and halides with a U in our tests, it missed measured formation enthalpies by 0.03 eV per atom and volumes by 1% on average. Its competing phases and elements may have used any of our builds. Put on one zero, their energies agreed within 0.13 meV per atom in nine of ten, but about one magnetic run in fifty ended in another state."}, "notes": ["The values with spin–orbit coupling rest on a further run, with no atom moved and the spins started along c. All the others leave it out.", "The hull is built from a list of measured and predicted phases of these elements, in the same method. Most of those were relaxed by a learned potential and then loosely by DFT, which in a few left the potential's cell as it was.", "The energies of the metals with a U, and of O₂, F₂ and Cl₂, each have a shift that is fitted to measured formation enthalpies.", "A label such as W1 counts that element's sites, in the structure's order.", "The formation energy is relative to W's fitted energy and O₂'s fitted energy.", "Its gap is called direct or indirect in the zone of the magnetic cell, which is twice as large as the crystal's primitive cell and folds its bands.", "The formation energy isn't corrected for spin–orbit coupling.", "The gap in r²SCAN+U may be too narrow, but a U on Mo or W can also open a gap in a crystal that is really a metal.", "The magnetic orders were compared without spin–orbit coupling, which is strong on W, and can change which is lowest.", "r²SCAN+U can choose the wrong magnetic order, or give one to a crystal that really has none."], "caution": "Some of these results are doubtful; see the notes after them.", "values": {"formation_energy_eV_per_atom": -2.074, "energy_above_hull_meV_per_atom": 88, "band_gap_eV": 1.53, "gap_is_direct": false, "least_direct_gap_eV": 1.58, "density_g_per_cm3": 8.41, "volume_Å3_per_atom": 12.2, "magnetic_order": "antiferromagnetic", "kind_of_order_is_decided_in_this_method": true, "net_moment_μB_per_formula_unit": 0.0, "band_gap_with_spin_orbit_eV": 1.47, "dimensions_of_bonding": 3, "is_polar": false, "nearest_neighbours_Å": {"W–O": 1.78}, "neighbours": {"W1": "6 O (2 at 2.00, 2 at 2.02 and 2 at 2.07 Å) [WO₆ octahedron, angles 84 to 100°]", "W2": "6 O (3 at 1.78 to 1.81 and 3 at 2.07 to 2.20 Å) [WO₆ octahedron, uneven bonds, angles 74 to 102°]", "O1": "2 W at 1.80 and 2.02 Å (140° apart)", "O2": "3 W at 2.07 Å", "O3": "2 W at 1.81 and 2.00 Å (140° apart)", "O4": "2 W at 1.78 and 2.20 Å (103° apart)"}, "shortest_distances_of_other_pairs_Å": {"W–W": 3.12}, "lowest_mixture_of_other_formulas": [{"formula": "W17O47", "space_group": "P2/m", "share_of_atoms": 0.895, "formation_energy_eV_per_atom": -2.182, "structure_is_from": "the Materials Project"}, {"formula": "WO2", "space_group": "P4_2/mnm", "share_of_atoms": 0.105, "formation_energy_eV_per_atom": -1.988, "structure_is_from": "the Materials Project"}], "energy_above_that_mixture_meV_per_atom": 88}, "measured": ["Measured on W3O8 (phase not stated): formation enthalpy -2232.2 kJ/mol (298 K).", "Measured on W3O8 (phase not stated): formation enthalpy -2270 kJ/mol."], "structure": {"cell": {"a": 4.915, "b": 5.794, "c": 10.591, "beta": 117.16}, "sites": [["W", "2e", 0, 0.162, 0.25], ["W", "4g", 0.2499, 0.3222, 0.987], ["O", "4g", 0.0017, 0.0972, 0.8782], ["O", "4g", 0.0228, 0.3928, 0.1054], ["O", "4g", 0.4536, 0.1589, 0.3707], ["O", "4g", 0.4522, 0.392, 0.8894]], "relaxed_in": "r²SCAN+U (U = 3 eV on W)", "before_relaxation": {"source": "a calculated one from the Materials Project", "space_group": "P2/c", "cell": {"a": 5.072, "b": 5.853, "c": 10.843, "beta": 117.24}, "sites": [["W", "2e", 0, 0.1553, 0.25], ["W", "4g", 0.2596, 0.3306, 0.994], ["O", "4g", 0.0163, 0.1025, 0.882], ["O", "4g", 0.023, 0.3903, 0.1051], ["O", "4g", 0.4543, 0.1556, 0.3684], ["O", "4g", 0.4579, 0.3937, 0.8912]]}}, "notes_on_the_results": {"notes": ["DFT reaches this structure both by itself and after a learned potential has taken the relaxation's first steps. No distortion of lower symmetry was looked for, except any that an order of spins or orbitals brings, so the crystal may be unstable against one.", "Through its 6 O, W1 shares corners with 8 W (W–O–W 123 to 140°). Through its 6 O, W2 shares edges with 2 W, and corners with 4 W (W–O–W 123 to 140°).", "Another structure of this formula, one from the Materials Project in space group Cmmm, lies 73 meV per atom below the crystal. That structure has a formation energy of −2.147 eV per atom and 11.5 Å³ per atom, and is listed with 11 atoms in its primitive cell. On its own mesh of k-points, that structure's gap is zero in r²SCAN+U (a full calculation may find another magnetic order, and a gap that differs by about 1 eV).", "Another structure of this formula, one from the Materials Project in space group Pbam, lies 61 meV per atom below the crystal.", "Occupations of the d shells' natural orbitals, out of 1 for each spin, with U = 3 eV on W: W1, majority 0.95, 0.92, 0.32, 0.31, 0.23 and minority 0.30, 0.29, 0.19, 0.14, 0.13; W2, majority 0.40, 0.38, 0.37, 0.35, 0.32 and minority 0.40, 0.38, 0.35, 0.34, 0.32.", "The electrons with a U may settle in several states, and this is the lowest that a search found in this cell."]}, "run_times": {"relaxation_and_ground_state": ["The learned potential PET-MAD, first guess at the structure, which DFT may not use (22 atoms): 17 s on 4 vCPUs (AMD EPYC).", "r²SCAN+U single point, 12 runs (22 atoms): from 9 s (48 k-points, light settings) to 30 s (36 k-points, spin-polarised) on 4 vCPUs (AMD EPYC), summing to 3.4 min.", "r²SCAN+U single point, 26 runs (spin-polarised): from 11 s (44 atoms, 12 k-points, light settings) to 68 s (44 atoms, 96 k-points) on 16 vCPUs, summing to 12 min.", "r²SCAN+U search for the lowest filling of the orbitals, 4 runs (spin-polarised, light settings): from 17 s to 1.7 min (both of those: 22 atoms, 12 k-points) on 4 vCPUs (AMD EPYC), summing to 3.9 min.", "r²SCAN+U relaxation, 8 runs: from 11 s (22 atoms, 36 k-points, spin-polarised, 2 steps) to 3.9 min (22 atoms, 336 k-points, spin-polarised, 10 steps) on 16 vCPUs, summing to 11 min.", "r²SCAN+U single point, 14 runs (spin-polarised): from 12 s (22 atoms, 90 k-points, light settings) to 4.7 min (44 atoms, 72 k-points) on 16 vCPUs, summing to 18 min.", "r²SCAN+U single point, 2 runs (44 atoms, 80 k-points, spin-polarised): 3.8 to 5.7 min each on 32 vCPUs (Intel Xeon).", "r²SCAN+U relaxation (44 atoms, 40 k-points, spin-polarised, 9 steps): 6.5 min on 16 vCPUs (Intel Xeon).", "r²SCAN+U relaxation, 2 runs (44 atoms, spin-polarised): 4.6 min (45 k-points, 5 steps) and 14 min (40 k-points, 9 steps) on 32 vCPUs.", "r²SCAN+U single point with band energies, 4 runs (44 atoms, spin-polarised): from 27 s (16 k-points, bands at 14 k-points) to 1.7 min (96 k-points, bands at 75 k-points) on 16 vCPUs, summing to 4.2 min.", "r²SCAN+U+SOC single point with band energies (44 atoms, 16 k-points, bands at 14 k-points): 77 s on 16 vCPUs (AMD EPYC).", "Together these used 29 vCPU-hours."]}}